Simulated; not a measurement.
{"material": "amorphous Si₆₉Y₃₁ oxynitride with 20% N", "family": "silicate glasses and oxynitrides", "design": {"base": "Si", "second": "Y", "second_percent": 31, "third": null, "third_percent": 0, "fourth": null, "fourth_percent": 0, "nitrogen": 20}, "nominal_atomic_percent": {"N": 12.53, "O": 50.12, "Si": 25.77, "Y": 11.58}, "method": "One cell of this glass, which learned potentials quenched from the melt and DFT then relaxed. One cell's values scatter about the glass's. Springs kept the hot anions from pairing. So fast a quench leaves more disorder than a real glass has, and the composition may really crystallise or unmix. VASP then calculated the cells in r²SCAN+rVV10 at one k-point, without spin. A cell counts as relaxed if no force is over 0.15 eV/Å. A learned potential proposes how the ions follow a strain or a field, and directions in which it slides are pinned. That can leave one cell's modulus a fifth too high. The moduli are Voigt's averages, an upper bound. Neighbours are counted within 1.32 times the cation's usual distance to its three nearest anions, and their means are over the cations. The mean bond length averages each kind of bond's median. The formation energy is from the elements' crystals and molecules, whose runs had their own cutoff and k-meshes, with no correction. The electrons' responses are plain r²SCAN's. The spectrum is of independent electrons on a finer mesh, with the empty bands raised by HSE06's shift. Tauc's line is fitted where α is 30,000 to 200,000 per cm, and no gap is given where it ends well below the cells' lowest transitions. The index is at 633 nm, from ε∞ in a finite field, with that spectrum's dispersion.", "check_against_measurements": {"summary": "Against measurements on dense films and bulk glasses of oxides and oxynitrides, this method's mean error, and its root-mean-square error in a change, were: density 1% low and 5% (45 cases); Young's modulus 18% low and 21% (29 cases); index 1% high and 3% (34 cases); dielectric constant κ 3% low and 37% (76 cases); Tauc gap 13% low and 23% (31 cases, and 1 with no value). Over amorphous materials of all sorts, they were 1% high and 2% for 50 bond lengths, and 1% high and 13% for 53 coordination numbers. No formation energy or thermal conductivity was compared.", "properties": {"density": {"bar": "met", "least_change_taken_as_resolved": "12%"}, "Young's modulus": {"bar": "missed, with an error in a change of 21% (23% among films), against a bar of 11% and 64% for predicting no change", "least_change_taken_as_resolved": "26%"}, "refractive index": {"bar": "missed, with an error in a change of 4.1% among films, against a bar of 3.5% and 19% for predicting no change", "least_change_taken_as_resolved": "7%"}, "dielectric constant κ": {"bar": "missed, with an error in a change of 37% (45% among films), against a bar of 15% and 90% for predicting no change", "least_change_taken_as_resolved": "57%"}, "Tauc gap": {"bar": "missed, with an error in a change of 23%, against a bar of 9% and 39% for predicting no change", "least_change_taken_as_resolved": "26%"}, "mean bond length": {"bar": "missed, with an error in a change of 2.7% among films, against a bar of 2% and 22% for predicting no change", "least_change_taken_as_resolved": "4%"}, "mean coordination number": {"bar": "missed, with an error in a change of 13% (15% among films), against a bar of 10% and 69% for predicting no change", "least_change_taken_as_resolved": "17%"}}}, "atoms_in_the_cell": {"N": 12, "O": 50, "Si": 25, "Y": 12}, "density_g_per_cm3": 3.434, "youngs_modulus_gpa": 110.968, "mean_coordination": 4.703, "mean_bond_length_angstrom": 1.936, "formation_energy_ev_per_atom": -2.88, "static_dielectric_constant": 8.157, "refractive_index": 1.752, "tauc_gap_ev": 5.594, "bulk_modulus_gpa": 82.942, "shear_modulus_gpa": 43.448, "electronic_dielectric_constant": 3.007, "hse06_gap_between_levels_at_gamma_ev": 4.963, "failures": [], "structure_from_the_learned_potential": {"cubic_cell_side_angstrom": 10.994, "positions_angstrom": {"N": [[4.993, 5.343, 5.2], [1.147, 7.775, 7.581], [4.722, 0.553, 7.138], [6.415, 9.643, 7.947], [7.732, 3.666, 10.097], [10.476, 3.124, 7.362], [8.294, 5.345, 1.282], [5.774, 9.895, 2.799], [6.719, 0.82, 4.667], [4.922, 5.858, 0.329], [4.912, 10.821, 9.917], [6.82, 1.549, 8.667]], "O": [[5.355, 3.78, 3.019], [7.003, 3.512, 5.121], [3.326, 6.146, 3.165], [2.808, 10.643, 0.54], [1.454, 4.443, 10.376], [2.346, 1.683, 6.322], [9.965, 5.31, 10.078], [7.353, 6.636, 5.883], [3.053, 9.134, 2.894], [1.188, 6.972, 10.217], [0.434, 5.818, 1.351], [8.072, 10.874, 2.419], [8.245, 9.411, 10.087], [6.365, 4.815, 7.539], [3.907, 3.513, 9.349], [2.503, 10.132, 7.104], [8.674, 2.498, 3.289], [2.461, 1.331, 8.794], [9.661, 7.757, 5.658], [9.858, 3.302, 0.848], [9.5, 7.748, 0.523], [4.706, 2.471, 5.265], [2.733, 6.918, 5.667], [10.633, 0.266, 6.865], [4.726, 8.672, 0.369], [10.919, 9.096, 9.57], [8.052, 0.996, 0.04], [5.837, 2.197, 0.299], [1.495, 10.737, 4.553], [0.818, 1.266, 1.996], [7.977, 9.312, 4.466], [8.45, 7.788, 8.042], [4.356, 10.557, 4.881], [10.055, 4.671, 4.91], [5.127, 7.025, 7.3], [9.355, 5.52, 7.209], [8.738, 1.89, 5.951], [2.758, 8.878, 9.54], [10.644, 9.128, 3.807], [2.996, 2.866, 1.32], [2.891, 5.638, 8.064], [8.899, 7.216, 3.054], [1.19, 3.838, 2.77], [4.693, 8.048, 4.609], [2.629, 1.892, 3.728], [10.34, 10.202, 0.838], [6.953, 7.755, 1.236], [6.423, 7.486, 9.729], [1.003, 5.129, 6.661], [0.202, 1.993, 4.951]], "Si": [[1.263, 8.217, 9.189], [8.972, 4.38, 0.001], [5.432, 3.785, 4.598], [7.115, 10.449, 3.649], [10.481, 4.567, 6.429], [7.829, 2.17, 4.616], [0.421, 5.645, 10.732], [1.675, 1.296, 4.879], [8.418, 7.009, 1.486], [1.949, 6.435, 7.02], [5.17, 0.919, 5.46], [10.344, 1.749, 6.352], [9.792, 9.159, 10.74], [1.87, 2.435, 2.402], [7.125, 2.067, 10.244], [7.339, 8.62, 8.883], [9.27, 8.384, 4.146], [4.423, 9.412, 3.613], [5.988, 5.961, 6.447], [2.978, 0.646, 7.432], [5.83, 0.179, 8.462], [3.719, 9.744, 10.557], [3.905, 6.547, 4.564], [8.709, 6.931, 6.711], [5.681, 7.339, 0.228]], "Y": [[1.909, 3.588, 8.409], [1.25, 10.079, 2.326], [6.226, 4.226, 1.184], [4.47, 9.042, 6.78], [3.739, 1.731, 10.602], [6.61, 10.341, 0.761], [7.947, 3.317, 7.741], [10.12, 4.545, 2.806], [0.515, 9.48, 6.093], [4.801, 5.403, 9.049], [9.574, 1.238, 1.581], [2.63, 5.111, 1.482]]}}, "structure_relaxed_by_dft": {"cubic_cell_side_angstrom": 10.98, "positions_angstrom": {"N": [[4.98, 5.341, 5.201], [1.135, 7.747, 7.577], [4.702, 0.557, 7.136], [6.407, 9.633, 7.926], [7.719, 3.664, 10.075], [10.468, 3.103, 7.35], [8.272, 5.344, 1.27], [5.765, 9.883, 2.791], [6.697, 0.828, 4.656], [4.917, 5.848, 0.344], [4.91, 10.8, 9.897], [6.808, 1.552, 8.645]], "O": [[5.345, 3.76, 3.022], [6.987, 3.51, 5.133], [3.323, 6.145, 3.153], [2.804, 10.625, 0.539], [1.429, 4.43, 10.346], [2.328, 1.689, 6.323], [9.939, 5.33, 10.055], [7.354, 6.613, 5.863], [3.039, 9.11, 2.904], [1.211, 6.97, 10.232], [0.421, 5.81, 1.349], [8.069, 10.858, 2.421], [8.242, 9.404, 10.061], [6.359, 4.806, 7.529], [3.91, 3.503, 9.341], [2.487, 10.12, 7.101], [8.643, 2.506, 3.269], [2.45, 1.328, 8.797], [9.662, 7.732, 5.644], [9.844, 3.303, 0.834], [9.495, 7.74, 0.524], [4.69, 2.476, 5.283], [2.722, 6.914, 5.655], [10.618, 0.246, 6.848], [4.722, 8.666, 0.383], [10.918, 9.084, 9.559], [8.048, 0.993, 0.032], [5.835, 2.179, 0.305], [1.506, 10.722, 4.55], [0.822, 1.278, 1.998], [7.967, 9.304, 4.478], [8.438, 7.765, 8.029], [4.349, 10.541, 4.879], [10.026, 4.649, 4.909], [5.131, 7.025, 7.301], [9.353, 5.503, 7.21], [8.726, 1.881, 5.93], [2.775, 8.853, 9.517], [10.63, 9.128, 3.797], [2.998, 2.879, 1.314], [2.892, 5.627, 8.058], [8.883, 7.209, 3.056], [1.197, 3.854, 2.778], [4.696, 8.035, 4.61], [2.635, 1.901, 3.728], [10.324, 10.197, 0.834], [6.947, 7.762, 1.246], [6.415, 7.491, 9.726], [1.012, 5.11, 6.639], [0.192, 1.981, 4.931]], "Si": [[1.273, 8.2, 9.177], [8.953, 4.385, 10.97], [5.415, 3.784, 4.604], [7.103, 10.434, 3.647], [10.475, 4.544, 6.424], [7.808, 2.172, 4.605], [0.412, 5.644, 10.715], [1.674, 1.298, 4.872], [8.408, 7.004, 1.485], [1.948, 6.419, 7.011], [5.154, 0.919, 5.46], [10.329, 1.733, 6.34], [9.782, 9.15, 10.721], [1.875, 2.45, 2.403], [7.119, 2.063, 10.22], [7.332, 8.611, 8.863], [9.259, 8.376, 4.142], [4.417, 9.396, 3.612], [5.983, 5.959, 6.44], [2.964, 0.649, 7.43], [5.827, 0.177, 8.444], [3.723, 9.729, 10.54], [3.899, 6.543, 4.556], [8.708, 6.91, 6.699], [5.675, 7.333, 0.242]], "Y": [[1.907, 3.574, 8.391], [1.252, 10.07, 2.324], [6.216, 4.204, 1.19], [4.454, 9.029, 6.784], [3.737, 1.729, 10.595], [6.61, 10.33, 0.757], [7.938, 3.317, 7.714], [10.103, 4.534, 2.806], [0.524, 9.455, 6.076], [4.802, 5.391, 9.044], [9.567, 1.238, 1.566], [2.633, 5.127, 1.46]]}}, "run_times": ["melt and quench on the learned potential PET-MAD-S 1.6 (with VASP's single points, to correct its pressure), 6 runs (99 to 102 atoms): 5,055 to 5,480 s each on 4 vCPUs (AMD EPYC).", "r²SCAN+rVV10 relaxation in VASP, 6 runs (99 to 102 atoms): 273 to 534 s each on 16 vCPUs (AMD EPYC).", "r²SCAN response to a field in VASP, 4 runs (99 to 102 atoms): 972 to 1,541 s each on 16 vCPUs (AMD EPYC, Intel Xeon).", "r²SCAN+rVV10 force constants in VASP, 4 runs (99 to 102 atoms): 553 to 830 s each on 16 vCPUs (AMD EPYC, Intel Xeon).", "r²SCAN+rVV10 elastic constants in VASP, 6 runs (99 to 102 atoms): 615 to 1,005 s each on 16 vCPUs (AMD EPYC, Intel Xeon).", "HSE06 levels in VASP, 4 runs (99 to 102 atoms): 128 to 395 s each on 16 vCPUs (AMD EPYC, Intel Xeon).", "r²SCAN optical spectrum in VASP, 4 runs (99 to 102 atoms): 450 to 710 s each on 16 vCPUs (AMD EPYC, Intel Xeon)."]}